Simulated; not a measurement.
{"formula": "Hg4Se3S", "space_group": "Pmn2_1", "property": "a calculation that gave no result", "of": {"calculation": "the study of a defect", "settings": {"put": "vacancy", "on": "S", "light": true}}, "method": {"name": "the study of a defect, for the crystal as relaxed in r²SCAN+rVV10", "program": "dft"}, "caution": "The crystal's structure or ground state is in some doubt; see the notes after the results.", "structure": {"cell": {"a": 8.591, "b": 7.447, "c": 7.035}, "sites": [["Hg", "2a", 0, 0.1547, 0], ["Hg", "2a", 0, 0.8276, 0.4856], ["Hg", "4b", 0.244, 0.671, 0.0025], ["Se", "2a", 0, 0.1619, 0.6215], ["Se", "4b", 0.2486, 0.333, 0.1232], ["S", "2a", 0, 0.8319, 0.1219]], "relaxed_in": "r²SCAN+rVV10", "starting_structure": "a calculated one from the Alexandria database"}, "ground_state": {"method": "r²SCAN+rVV10", "program": "dft", "energy_above_hull_meV_per_atom": 34, "magnetic_order": "none"}, "notes_on_the_results": {"notes": ["The crystal has no gap in HSE06, so its defects have no levels.", "The remaining notes are on the crystal's structure and ground state.", "The ground state's bands, in r²SCAN+rVV10, touch or overlap only slightly, and that functional can close a real gap."]}, "run_times": {"this_calculation": ["r²SCAN single point (16 atoms, 24 k-points): 18 s on 4 vCPUs (AMD EPYC).", "r²SCAN single point (16 atoms, 200 k-points): 22 s on 16 vCPUs (AMD EPYC).", "r²SCAN single point with band energies (16 atoms, 96 k-points, bands at 126 k-points): 43 s on 16 vCPUs (AMD EPYC).", "r²SCAN single point with band energies, 2 runs (16 atoms, 96 k-points): 48 s (bands at 4 k-points) and 49 s (bands at 7 k-points) on 4 vCPUs (AMD EPYC).", "HSE06 single point (16 atoms, 36 k-points): 2.2 min on 16 vCPUs (AMD EPYC).", "Together these used 61 vCPU-minutes."]}}